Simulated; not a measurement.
{"formula": "Ba2Au3AlGe4", "space_group": "P-4m2", "property": "electric field gradients and quadrupole couplings", "method": {"name": "r²SCAN", "program": "dft", "known_error": "These runs use's own PAW data, which differ from the ground state's."}, "notes": ["The gradients are for atoms at rest. Vzz is the tensor's principal value of largest size. A coupling is the size of eQVzz/h, for the isotope's tabulated quadrupole moment Q (Stone, IAEA, INDC(NDS)-0833, 2021). A site's number counts its element's sites in the structure's order.", "Spin–orbit coupling is left out, which can move the gradients at and beside Au. In our tests it moved some heavy elements' by next to nothing, and Bi's in Bi₂Se₃ by over half."], "caution": "Some of these results are doubtful; see the notes after them.", "structure": {"cell": {"a": 4.537, "c": 10.96}, "sites": [["Ba", "2g", 0, 0.5, 0.2538], ["Au", "1a", 0, 0, 0], ["Au", "2g", 0, 0.5, 0.625], ["Al", "1b", 0.5, 0.5, 0], ["Ge", "1c", 0.5, 0.5, 0.5], ["Ge", "1d", 0, 0, 0.5], ["Ge", "2g", 0, 0.5, 0.8671]], "relaxed_in": "r²SCAN", "starting_structure": "a calculated one from the Alexandria database"}, "values": {"sites": {"Ba": {"Vzz_1e21_V_per_m2": 4.57, "asymmetry": 0.55, "isotope": "137Ba", "quadrupole_coupling_size_MHz": 26.1, "highest_NQR_line_MHz": 13.7}, "Au1": {"Vzz_1e21_V_per_m2": -9.23, "asymmetry": 0.0, "Vzz_axis": "along c", "isotope": "197Au", "quadrupole_coupling_size_MHz": 122, "highest_NQR_line_MHz": 61.1}, "Au2": {"Vzz_1e21_V_per_m2": -6.21, "asymmetry": 0.01, "Vzz_axis": "along c (towards a neighbouring Ge)", "isotope": "197Au", "quadrupole_coupling_size_MHz": 82.2, "highest_NQR_line_MHz": 41.1}, "Al": {"Vzz_1e21_V_per_m2": -1.64, "asymmetry": 0.0, "isotope": "27Al", "quadrupole_coupling_size_MHz": 5.82, "highest_NQR_line_MHz": 1.75}, "Ge1": {"Vzz_1e21_V_per_m2": -9.74, "asymmetry": 0.0, "isotope": "73Ge", "quadrupole_coupling_size_MHz": 46.2, "highest_NQR_line_MHz": 7.7}, "Ge2": {"Vzz_1e21_V_per_m2": -10.0, "asymmetry": 0.0, "isotope": "73Ge", "quadrupole_coupling_size_MHz": 47.6, "highest_NQR_line_MHz": 7.93}, "Ge3": {"Vzz_1e21_V_per_m2": -1.2, "asymmetry": 0.44, "isotope": "73Ge", "quadrupole_coupling_size_MHz": 5.68, "highest_NQR_line_MHz": 0.932}}}, "ground_state": {"method": "r²SCAN", "program": "dft", "energy_above_hull_meV_per_atom": 56, "magnetic_order": "none"}, "notes_on_the_results": {"notes": ["At Au2, a coarser mesh of k-points changes the gradient by 6%.", "By Löwdin's projections in the DFT code, Au1's d orbitals hold 9.61 electrons, and dxy + dx²−y² − (dxz + dyz)/2 − dz² is 0.00, with z along the axis of Vzz; Au2's d orbitals hold 9.54 electrons, and dxy + dx²−y² − (dxz + dyz)/2 − dz² is −0.02, with z along the axis of Vzz. These counts move charge from anions to cations, so they compare only between sites with like neighbours, and to about 0.03 electron. A positive imbalance makes Vzz more positive, but uneven p orbitals, which aren't counted, often outweigh it.", "The gradient at Au1 and Au2 is less sure than the known error says. Those of linear gold(I) were 11 to 38% too small, and those of square-planar gold(III) up to 1.9 mm/s off, most of all where the measured one is near zero.", "At Ba, Al, Ge1, Ge2 and Ge3, a coarser mesh of k-points may change the gradient by up to a quarter, or by 0.04 × 10²¹ V/m² where it is small."]}, "run_times": {"this_property": ["r²SCAN single point with electric field gradients (10 atoms, 1,690 k-points): 2.8 min on 4 vCPUs (Intel Xeon).", "r²SCAN single point with electric field gradients on a coarser k-mesh as a check (10 atoms, 784 k-points): 2.4 min on 4 vCPUs (Intel Xeon).", "r²SCAN single point (10 atoms, 384 k-points): 31 s on 4 vCPUs (AMD EPYC).", "Together these used 23 vCPU-minutes."]}}